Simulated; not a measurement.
{"formula": "SrAgSb", "space_group": "P6_3/mmc", "property": "band gap under pressure", "method": {"name": "r²SCAN+rVV10, from cells of slightly less and more volume with the shape and atoms relaxed, at 0 K", "program": "dft", "known_error": "In our tests of r²SCAN on nine mostly stiff crystals without moments, the gap's dE/d ln V was on average 1.0 eV from the measured one and its dE/dP 7 meV per GPa, though a soft crystal's error per GPa can be many times that."}, "notes": ["The remaining notes are on the crystal's structure and ground state.", "With spin–orbit coupling a gap in r²SCAN+rVV10 is usually too narrow, so it needn't be nearer the real one than the gap without."], "caution": "Some of these results are doubtful; see the notes after them.", "values": {"gap_slope_with_pressure_meV_per_GPa": -34.9, "gap_slope_with_log_volume_eV": 1.59, "least_direct_gap_slope_with_log_volume_eV": null, "hydrostatic_bulk_modulus_GPa": 45.4}, "structure": {"cell": {"a": 4.762, "c": 8.562}, "sites": [["Sr", "2a", 0, 0, 0], ["Ag", "2c", "1/3", "2/3", 0.25], ["Sb", "2d", "1/3", "2/3", 0.75]], "relaxed_in": "r²SCAN+rVV10", "starting_structure": "a calculated one from the Open Quantum Materials Database"}, "ground_state": {"method": "r²SCAN+rVV10", "program": "dft", "energy_above_hull_meV_per_atom": 0, "band_gap_eV": 0.2, "band_gap_with_spin_orbit_eV": 0.0, "magnetic_order": "none"}, "notes_on_the_results": {"notes": ["With 1% less and more volume (steps of 0.01 in ln V), and the shape and atoms relaxed, the pressure changes by +0.46 and −0.45 GPa, which is a bulk modulus of 45.4 GPa. Each 1% of volume changes a by 0.19% and c by 0.62%.", "The r²SCAN+rVV10 gap changes by −16 meV when squeezed and by +16 meV when stretched, so dE/d ln V is 1.59 eV and dE/dP is −34.9 meV per GPa.", "The least direct gap changes by +3 meV when squeezed and by −16 meV when stretched. Those make no single slope. The squeezed side alone gives a dE/d ln V of −0.32 eV and the stretched side −1.57, and neither counts as a result.", "Spin–orbit coupling closes the gap in r²SCAN+rVV10, so these values, which leave it out, may be far off.", "The remaining notes are on the crystal's structure and ground state.", "The crystal's relaxation began in space group P6_3mc with 6 atoms in the primitive cell, and ended within 0.03 Å of the higher symmetry of space group P6_3/mmc.", "Learned potentials relaxed some other structures of this formula and put them higher, and DFT didn't calculate them, so one may still be lower.", "In r²SCAN+rVV10, a gap as narrow as this crystal's is often half the real one, or less."]}, "run_times": {"this_property": ["r²SCAN+rVV10 relaxation in a fixed cell, 5 runs (6 atoms, 320 k-points, 1 step): 12 to 15 s each on 4 vCPUs, summing to 67 s.", "r²SCAN+rVV10 single point with band energies, 2 runs (6 atoms, 196 k-points, bands at 88 k-points): 16 to 23 s each on 4 vCPUs.", "Together these used 7.1 vCPU-minutes."]}}